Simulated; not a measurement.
{"material": "amorphous Sb₃₅Ge₇Se₅₈", "nominal_atomic_percent": {"Ge": 7.0, "Sb": 35.0, "Se": 58.0}, "how_its_cells_were_made": "A learned potential (a NEP) cooled 6 melts of about 100 atoms (starting temperature 1200 K) at 0.7 K/ps, under 0.3 GPa, and another, PET-MAD, annealed them. VASP, in r²SCAN+rVV10 without spin, then relaxed each glass's atoms and volume at 0 K. The melts were cooled under a load, which was chosen to bring six trial glasses near their measured densities. So fast a quench leaves more disorder than a real glass has, and the composition may really crystallise or unmix.", "cell": "Number 6 of 6. One cell's values scatter about the glass's.", "atoms_in_the_cell": {"Ge": 7, "Sb": 36, "Se": 59}, "structure": {"method": "A learned potential's quench, last relaxed in r²SCAN+rVV10 by our DFT code.", "cubic_cell_side_angstrom": 14.631, "positions_angstrom": {"Ge": [[12.13, 3.09, 7.53], [4.22, 1.53, 5.39], [9.43, 3.02, 12.83], [8.81, 4.88, 6.39], [11.33, 12.92, 7.44], [14.37, 0.48, 8.09], [12.16, 10.42, 5.24]], "Sb": [[0.32, 2.68, 10.93], [0.28, 5.73, 0.8], [7.53, 5.62, 10.24], [10.68, 12.09, 12.57], [13.87, 6.16, 10.71], [0.21, 12.36, 0.52], [10.86, 11.26, 0.72], [8.86, 0.79, 1.15], [3.73, 3.94, 13.39], [8.92, 10.79, 9.87], [5.43, 0.36, 13.67], [5.76, 9.74, 6.53], [6.97, 5.51, 13.97], [5.09, 13.64, 2.79], [4.11, 7.92, 9.6], [7.41, 1.97, 7.48], [1.38, 8.22, 3.83], [11.91, 1.95, 5.08], [3.66, 4.13, 7.93], [12.96, 1.44, 0.56], [13.64, 6.66, 6.83], [10.48, 6.9, 3.76], [7.64, 9.23, 0.59], [3.26, 4.42, 2.92], [4.29, 10.83, 3.24], [8.72, 12.18, 3.53], [8.03, 1.31, 4.64], [2.55, 1.67, 1.87], [5.27, 7.08, 5.41], [11.31, 5.96, 13.84], [3.51, 12.59, 8.15], [0.35, 12.51, 5.73], [13.04, 9.69, 9.11], [1.81, 0.64, 12.43], [4.64, 11.97, 11.62], [2.82, 9.05, 14.01]], "Se": [[3.29, 10.1, 7.21], [8.11, 11.59, 12.2], [4.95, 5.64, 10.67], [12.41, 5.15, 1.43], [11.93, 9.05, 3.37], [4.69, 10.3, 0.7], [0.5, 8.3, 9.92], [11.73, 7.55, 8.44], [3.87, 7.71, 3.29], [14.4, 0.74, 5.76], [10.23, 10.78, 6.54], [8.96, 4.07, 0.29], [3.12, 14.26, 4.46], [10.28, 4.27, 8.35], [13.67, 14.17, 13.52], [13.16, 10.58, 14.39], [1.66, 1.48, 9.04], [12.33, 5.47, 4.96], [8.26, 7.05, 12.32], [0.8, 5.18, 3.35], [3.45, 13.83, 0.13], [1.69, 10.95, 3.21], [10.21, 8.8, 0.32], [11.53, 3.87, 12.15], [5.2, 2.61, 0.48], [10.26, 0.21, 6.07], [5.11, 0.82, 7.48], [1.58, 4.98, 11.16], [6.47, 8.32, 8.66], [14.55, 12.77, 8.37], [6.28, 4.33, 7.19], [6.74, 13.14, 4.96], [14.63, 0.96, 2.47], [7.82, 12.97, 1.15], [11.0, 9.76, 11.29], [5.73, 2.47, 3.88], [4.24, 1.27, 11.54], [12.38, 1.25, 9.11], [7.53, 3.23, 11.4], [3.47, 5.8, 0.53], [14.17, 9.88, 6.43], [13.48, 7.25, 13.05], [2.35, 12.14, 10.4], [2.54, 3.16, 5.71], [3.24, 6.57, 7.02], [5.82, 12.34, 9.34], [7.17, 6.87, 1.55], [14.18, 4.35, 7.87], [1.54, 2.64, 14.25], [0.58, 8.31, 1.38], [9.49, 0.67, 13.2], [7.63, 9.84, 3.18], [12.81, 12.47, 4.27], [4.8, 9.34, 12.0], [9.04, 7.29, 5.86], [11.21, 0.13, 2.06], [9.57, 3.54, 4.4], [1.5, 11.14, 13.2], [9.71, 13.17, 9.29]]}}, "density": {"method": "The volume that VASP's r²SCAN+rVV10 gave after the learned potential's quench.", "known_error": "It was about 4% under the measured density in 32 chalcogenide glasses and films.", "g_per_cm3": 5.06}, "thermal_conductivity": {"method": "Calculated by the harmonic theory of Allen and Feldman, in r²SCAN+rVV10 without spin, by our plane-wave PAW DFT code. That relaxed the cell's atoms again at its volume, to 0.003 eV/Å, and found its force constants by perturbation theory, at 300 eV and Γ. They were interpolated to 4×4×4 wavevectors, with the long-ranged forces of the Born charges. A mode's diffusivity sums its couplings to the others by the heat flux, and we gave that sum's delta function a Gaussian's standard deviation of 0.33 meV, which is four spacings of the lower half of the modes. The modes have Bose–Einstein statistics, and the structure is frozen at every temperature. Anharmonicity, the long free paths of sound waves, any electrons' heat and a film's interfaces are left out.", "known_error": "It usually reads low, and it failed its check on changes. For about 35 chalcogenide glasses and films at room temperature, it gave a median of about 0.75 of the measured value, and 0.6 to 1.15 for eight in ten. Most bulk selenides read about 0.7, as did Ge₂Sb₂Te₅, the best-measured film, while one laboratory's films and two Te-rich glasses mostly read high. It followed the changes among bulk Ge–Ga–Se glasses, but among like tellurides it did worse than assuming none. Other temperatures are unchecked, and many such glasses soften or crystallise below 600 K.", "at_300_k_w_per_m_k": 0.163, "along_x_y_and_z_at_300_k_w_per_m_k": [0.163, 0.183, 0.143], "by_temperature_w_per_m_k": {"100 K": 0.147, "150 K": 0.156, "200 K": 0.16, "250 K": 0.162, "300 K": 0.163, "400 K": 0.164, "500 K": 0.165, "600 K": 0.165}}, "dielectric_response": {"method": "Perturbation theory in r²SCAN+rVV10 by our DFT code, on one shifted k-point, with the ions' part from the harmonic modes at Γ. One soft mode can dominate that part in a cell.", "known_error": "These weren't checked against measurements, and defect levels in a quenched cell's gap can inflate them. In 99 chalcogenide cells the electronic constant was a median 6% above that of a method in VASP, and the static one 9%. In this cell, the program warned that the k-points may be too few for this response.", "electronic_dielectric_constant": 10.2, "static_dielectric_constant": 29.0, "mean_born_charges_e": {"Ge": 2.39, "Sb": 2.8, "Se": -1.99}}, "run_times": ["r²SCAN+rVV10 relaxation, perturbation theory with a field and Allen–Feldman sums in our DFT code (102 atoms): 1,142 s on 16 vCPUs (AMD EPYC)."]}